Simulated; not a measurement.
{"property": "capture of carriers at a defect's level", "host": "wurtzite AlN", "formula": "AlN", "space_group": "P6_3mc", "defect": "Ca on a site of Al next to Hf on a site of Al", "symbol": "Ca_Al–Hf_Al", "level": "(+1/0)", "series": ["Capture at the levels of Ca_Al–Hf_Al in wurtzite AlN", "Capture at the (+1/0) level of Ca_Al in wurtzite AlN, alone and with a neighbouring defect", "Capture at the (+1/0) level of Hf_Al in wurtzite AlN, alone and with a neighbouring defect"], "method": "Every value is calculated by DFT, and not measured, in our plane-wave PAW DFT code. Each is under its method's name: the screened hybrid HSE06; DD-r²SCAN, which is r²SCAN with a share of 1/ε∞ = 0.236 of unscreened exact exchange; the middle-range hybrid HISS; or plain r²SCAN, whose gap is too narrow. The cell has 160 sites, on r²SCAN's lattice, with one mean-value k-point and smooth cutoffs centred on 480 eV (HSE06 and HISS) and 510 eV (DD-r²SCAN and r²SCAN). Each charge's start came from a search of many sites, shapes and spins in r²SCAN and HSE06, on an earlier build. HSE06 relaxed those starts. To find two states that a downhill path joins, one charge's structure is then given the other charge and relaxed. Each method relaxed both states at those spins, and followed each along the line through the minima, with closed shells kept unpolarised. Lower electronic states were searched for at both minima's structures, and not at the other points. The points take a looser SCF tolerance than the default, which moved a test's energy by under 0.2 meV. Where the carrier leaves its orbital on the defect, the difference of the two curves is extended as a straight line. Levels have Kumagai and Oba's correction (Phys. Rev. B 89, 195205), and count from that method's own band edges. The ions beyond the cell are added, as a second vibration that a point charge displaces, to the relaxation energies, Huang–Rhys factors, light, barriers and cross-sections. Cross-sections follow Alkauskas, Yan and Van de Walle (Phys. Rev. B 90, 075202), on each method's anharmonic curves. All take HSE06's electron–phonon coupling with the bands within 26 meV of the edge, uncorrected for the cell's charge, and a point charge's Sommerfeld factor at HSE06's harmonic mean mass. That analysis is by our own code. There is no spin–orbit coupling, dispersion term, vibrational entropy or narrowing of the gap by vibrations.", "lab_check": {"result": "This kind missed most of the marks that were set before it was compared with measurements. Only its levels passed. The figures are HSE06's, mostly for Si, Ge and GaN, and no gate oxide or silicon nitride was checked.", "levels": "Passed in HSE06 and DD-r²SCAN, and missed in the other two. 55 of 57 were found, and missed by 0.13 eV on average (10% of the gap), and by up to 0.67. DD-r²SCAN's missed by 0.13, HISS's by 0.18 and r²SCAN's by 0.28. Differences within a host missed by 0.14 eV, which is 90% of their mean size, though those over 0.2 eV had the right sign in 93% of pairs. The only three in oxides (Ga₂O₃ and ZnO) were all about 0.4 eV too shallow (34 to 71% of their depth). HSE06's gaps of GaN and AlN are 8% too narrow, and the other hybrids' 5 to 16% too wide. Oxides' gaps may be further off.", "relaxation_energies": "Missed. 20 were too large by 0.17 eV on average (53% of the measured mean), as an offset and not a factor, and the other hybrids' were larger still. In GaN about 0.07 eV of that comes from how the measured ones are defined. Changes within a host were good to 28%, and those over 0.1 eV had the right sign in 96% of pairs. Ten phonon energies were 37% too low, largely as they leave out the ions beyond the cell.", "light": "Missed. All 16 energies were too low, by 0.45 eV on average (17%; DD-r²SCAN's missed by 12% and HISS's by 11%) and by up to 1.3 in ZnO, though changes over 0.2 eV within a host all had the right sign. Ten widths in GaN were within 11% on average, but their order was unreliable.", "cross_sections": "Missed badly. 30 of 44 got a value. The 16 that release under three times their relaxation energy were off by a median factor of 10, and by up to 10⁵. The other 14 were off by a median factor of about 6,000, and by up to 10¹⁰ or more, nearly all too low, as were all 7 at attractive centres.", "barriers": "Missed. The cross-sections' own had a value for only 11, which missed by 0.02 eV on average, or as much as their size. Of the 16 classical barriers on the curves, 8 were under 0.1 eV, and the rest were 0.12 to 2.3 eV. So a high barrier or a small cross-section here doesn't show that the real capture is slow."}, "known_error": "A random sample, of 69 levels of 25 defects, was repeated in HSE06 in a cell about twice as large, at one k-point. In gaps over 2 eV the levels moved by 0.3% of the gap on average, the relaxation energies by 1.5% of their mean and the barriers by 5% of theirs. In narrower gaps those were 1.3%, 7% and 27%, the last mostly in a few cases. Cross-sections typically moved under twofold, but at worst by over 10⁵ (in Ge). By the later, fuller set of those repeats, about one in nine distances between the minima, and one in seven Huang–Rhys factors, moved by 10% or more. Searching 26 crossings in all coordinates changed their barriers by about 20% of their mean, and lowered 5 by over 0.1 eV. In a small cell, VASP's HSE06 repeated 172 sums of the two relaxation energies to 0.3% of their mean in the wider gaps, and to 0.5% in the narrower. In one more it ended in another electronic state, and was 55% higher. A barrier that rests on an extended curve is rough. Searching 61 defects again, with three times the random moves, found a lower state at 7 of their 183 stable charges (4%).", "definitions": "Q is the mass-weighted distance along the straight line from the higher charge's minimum (x = 0) to the lower's (x = 1). A charge's relaxation energy is its energy at the other's structure above its own minimum. Its phonon energy is from the cell's curvature along Q about that minimum, and its Huang–Rhys factor counts the phonons in its relaxation. A barrier on the curves is the least classical energy at which the two states meet, with the carrier at its band's edge. Tunnelling or a crossing off the line can make a real activation energy far lower, and a repulsive centre's field adds to it. Marcus's is (released − λ)²/4λ, for the mean relaxation energy λ, where the two are within twofold. A capture is inverted if it releases more than the final charge's relaxation energy. Light's energies are vertical ones, between the level and that band's edge. They're given where they lie in the gap and both charges keep the carrier on the defect, and don't show that it glows. A width is at half height, for a Gaussian. It takes one vibration along the line for all those in the cell, and so is narrower than they would give wherever soft and stiff ones both take part. A cross-section is for direct capture by many phonons alone, into one final structure, and is the coefficient over √(3kT/m), with the density-of-states mass. It leaves out capture through excited or hydrogen-like states, other vibrations, Auger capture and light, so a real one can be far larger. The carrier is taken to be in its band, though many oxides trap holes by themselves. A host's atom between the sites, with an empty site beside it, has sometimes just swung aside by about 1 Å, with its bonds whole. A small v is a vacancy.", "notes_with_values_in_HSE06_unless_they_name_another_method": ["Some of these results are doubtful; see the notes after them."], "band_gap_eV": {"HSE06": 5.59, "DD-r²SCAN": 6.65, "HISS": 6.62, "r²SCAN": 4.91}, "level_above_valence_band_eV": {"HSE06": 0.59, "DD-r²SCAN": 1.11, "HISS": 1.01, "r²SCAN": 0.17}, "distance_between_the_minima_u½Å": {"HSE06": 1.21, "DD-r²SCAN": 1.21, "HISS": 1.21, "r²SCAN": 1.14}, "longest_move_of_an_atom_Å": {"HSE06": 0.09, "DD-r²SCAN": 0.1, "HISS": 0.1, "r²SCAN": 0.09}, "part_of_each_relaxation_energy_from_ions_beyond_the_cell_eV": 0.2, "states": [{"charge": 1, "net_spin_μB": 1, "structure_in_HSE06": "One Ca lies on a 4-fold site of Al, with 4 N at 2.17 to 2.24 Å. One Hf lies on a 4-fold site of Al, with 5 N at 1.99 to 2.85 Å. Those two atoms are 3.28 Å apart.", "relaxation_energy_eV": {"HSE06": 0.67, "DD-r²SCAN": 0.78, "HISS": 0.85, "r²SCAN": 0.41}, "phonon_energy_meV": {"HSE06": 54, "DD-r²SCAN": 58, "HISS": 60, "r²SCAN": 46}, "Huang_Rhys_factor": {"HSE06": 10.0, "DD-r²SCAN": 12.0, "HISS": 13.0, "r²SCAN": 6.4}}, {"charge": 0, "net_spin_μB": 0, "structure_in_HSE06": "One Ca lies on a 4-fold site of Al, with 4 N at 2.19 to 2.22 Å. One Hf lies on a 4-fold site of Al, with 5 N at 1.98 to 2.83 Å. Those two atoms are 3.24 Å apart.", "relaxation_energy_eV": {"HSE06": 0.79, "DD-r²SCAN": 0.85, "HISS": 0.9, "r²SCAN": 0.66}, "phonon_energy_meV": {"HSE06": 59, "DD-r²SCAN": 62, "HISS": 65, "r²SCAN": 55}, "Huang_Rhys_factor": {"HSE06": 12.0, "DD-r²SCAN": 12.0, "HISS": 13.0, "r²SCAN": 10.0}}], "electron_capture": {"reaction": "Ca_Al–Hf_Al(+1) + e⁻ → Ca_Al–Hf_Al(0)", "centre": "attractive", "energy_released_eV": {"HSE06": 5.01, "DD-r²SCAN": 5.54, "HISS": 5.61, "r²SCAN": 4.74}, "barrier_on_the_curves_eV": {"HSE06": "over 2.5", "DD-r²SCAN": "over 2.5", "HISS": "over 2.5", "r²SCAN": "over 2.5"}, "Marcus's_barrier_eV": {"HSE06": "over 2.5", "DD-r²SCAN": "over 2.5", "HISS": "over 2.5", "r²SCAN": "over 2.5"}, "emitted_light_eV": {"HSE06": 4.22, "DD-r²SCAN": 4.68, "HISS": 4.71, "r²SCAN": 4.08}, "its_width_at_0_K_eV": {"HSE06": 0.56, "DD-r²SCAN": 0.59, "HISS": 0.61, "r²SCAN": 0.53}, "absorbed_light_that_frees_the_carrier_eV": {"DD-r²SCAN": 6.32, "HISS": 6.46}, "doubts_on_the_cross_section": "In HSE06 the capture releases over three times its relaxation energy, where one vibration gives far too little, and other routes usually take over. An attractive centre often captures much faster through its hydrogen-like states.", "direct_multiphonon_cross_section_at_300_K_cm²": {"HSE06": "under 1e-24", "DD-r²SCAN": "under 1e-24", "HISS": "under 1e-24", "r²SCAN": "under 1e-24"}, "in_HSE06": {"coupling_eV_per_u½Å": 0.007, "coupling_taken_at": "Ca_Al–Hf_Al(+1)", "Sommerfeld_factor_at_300_K": 11.0}}, "hole_capture": {"reaction": "Ca_Al–Hf_Al(0) + h⁺ → Ca_Al–Hf_Al(+1)", "centre": "neutral", "energy_released_eV": {"HSE06": 0.59, "DD-r²SCAN": 1.11, "HISS": 1.01, "r²SCAN": 0.17}, "barrier_rests_on_an_extended_curve_in": "HSE06, DD-r²SCAN and HISS", "barrier_on_the_curves_eV": {"HSE06": 0.0, "DD-r²SCAN": 0.04, "HISS": 0.01, "r²SCAN": 0.05}, "Marcus's_barrier_eV": {"HSE06": 0.01, "DD-r²SCAN": 0.03, "HISS": 0.0, "r²SCAN": 0.06}, "emitted_light_eV": {"DD-r²SCAN": 0.33, "HISS": 0.16}, "absorbed_light_that_frees_the_carrier_eV": {"HSE06": 1.37, "DD-r²SCAN": 1.97, "HISS": 1.91, "r²SCAN": 0.82}, "direct_multiphonon_cross_section_at_300_K_cm²": {"HSE06": 2.5e-14, "DD-r²SCAN": 1.4e-14, "HISS": 2.4e-14, "r²SCAN": 1.1e-14}, "its_range_among_the_hybrids_in_decades": 0.3, "in_HSE06": {"coupling_eV_per_u½Å": 0.082, "coupling_taken_at": "Ca_Al–Hf_Al(+1)", "Sommerfeld_factor_at_300_K": 1.0, "coefficient_at_300_K_cm³_per_s": 2.3e-07, "cross_section_cm²": {"150 K": 3.8e-14, "450 K": 1.9e-14}, "its_activation_energy_near_300_K_eV": -0.02}}, "agreement_between_methods": {"the_level_lies": {"in the gap's lower half": "HSE06, DD-r²SCAN, HISS and r²SCAN"}, "the_lower_barrier_on_the_curves_is": {"the hole's": "HSE06, DD-r²SCAN, HISS and r²SCAN"}, "the_electron's_capture_is": {"inverted": "HSE06, DD-r²SCAN, HISS and r²SCAN"}, "the_hole's_capture_is": {"not inverted": "HSE06 and r²SCAN", "inverted": "DD-r²SCAN and HISS"}, "range_of_λ_among_the_hybrids_as_percent_of_its_mean": 18}, "atoms_in_HSE06": {"orbital_that_takes_the_carrier": "By Löwdin's projections at x = 0.5 and one k-point, which can make like atoms differ, it has 61% on N7 (mostly p), 7% on N9 (mostly p), 7% on N11 (mostly p) and 6% on N10 (mostly p), and 5% on the half of the atoms that is furthest from the defect.", "bonds_and_near_distances_that_change_most_Å_from_+1_to_0": ["Al1–N7 1.923 → 1.842", "Al2–N7 1.922 → 1.843", "Al3–N7 1.918 → 1.840", "N4–Ca1 3.161 → 3.087", "Al4–N12 1.890 → 1.938", "Al3–N8 1.870 → 1.903"], "columns": "atom | place at x = 0, in Å from the defect's middle | move to x = 1, in Å | moments at x = 0 and 1, in μB | Bader charges likewise", "nearest_atoms": ["Ca1 | -0.81 -0.47 1.35 | 0.01 0.00 -0.07 | 0.07 0.00 | 1.44 1.43", "Hf1 | 0.81 0.47 -1.35 | 0.01 0.01 -0.01 | 0.00 0.00 | 2.37 2.36", "N1 | 1.00 0.58 0.63 | 0.03 0.02 -0.02 | 0.00 0.00 | -2.15 -2.14", "N2 | 2.48 -0.54 -1.88 | 0.01 -0.01 0.00 | 0.00 0.00 | -2.28 -2.28", "N3 | 0.78 2.43 -1.88 | 0.00 0.01 0.00 | 0.00 0.00 | -2.28 -2.28", "N4 | -0.91 -0.53 -1.81 | 0.00 0.00 0.01 | 0.00 0.00 | -2.29 -2.29", "N5 | -2.55 0.58 0.59 | -0.03 0.01 -0.01 | 0.01 0.00 | -2.38 -2.39", "N6 | -0.78 -2.51 0.59 | 0.00 -0.03 -0.01 | 0.01 0.00 | -2.38 -2.39", "N7 | -0.77 -0.45 3.59 | 0.00 0.00 -0.09 | 0.62 0.00 | -1.83 -2.40", "Al1 | -0.77 -2.35 3.84 | 0.00 0.09 -0.01 | 0.02 0.00 | 2.48 2.48", "Al2 | -2.42 0.51 3.84 | 0.08 -0.05 -0.01 | 0.02 0.00 | 2.48 2.48", "Al3 | 0.87 0.51 3.84 | -0.08 -0.05 -0.01 | 0.02 0.00 | 2.48 2.48", "N8 | 0.78 2.25 3.17 | 0.00 0.00 0.01 | 0.00 0.00 | -2.48 -2.48", "N9 | -2.33 0.47 5.71 | -0.02 0.01 0.01 | 0.06 0.00 | -2.44 -2.49", "N10 | -0.77 -2.26 5.71 | 0.00 -0.03 0.01 | 0.05 0.00 | -2.44 -2.49", "N11 | 0.79 0.46 5.71 | 0.02 0.01 0.01 | 0.06 0.00 | -2.44 -2.49", "Al4 | -0.77 -0.45 6.27 | 0.00 0.00 -0.07 | 0.01 0.00 | 2.49 2.49", "N12 | -0.78 -0.45 8.16 | 0.00 0.00 -0.03 | 0.00 0.00 | -2.48 -2.48"]}, "curves_in_HSE06": {"columns": "x | Q in u½Å | the cell's energy in eV above its own minimum, of Ca_Al–Hf_Al(+1) | of Ca_Al–Hf_Al(0). Brackets mark a point that the curve leaves out, as one charge's electrons are changing their state there or before it, and a dash one that wasn't obtained.", "points": ["-2.30 | -2.77 | 2.590 | 5.711", "-1.67 | -2.02 | 1.393 | 3.864", "-1.09 | -1.31 | 0.596 | 2.424", "-0.53 | -0.63 | 0.141 | 1.331", "0.00 | 0.00 | 0.000 | 0.586", "0.25 | 0.30 | 0.032 | 0.333", "0.50 | 0.60 | 0.126 | 0.150", "0.75 | 0.90 | 0.279 | 0.038", "1.00 | 1.21 | (0.467) | 0.000", "1.48 | 1.79 | (0.680) | 0.145", "1.98 | 2.39 | – | 0.607", "2.48 | 2.99 | – | 1.406", "2.99 | 3.61 | – | 2.606"]}, "host_crystal": {"primitive_cell_Å": ["3.1071 0.0000 0.0000", "-1.5536 2.6908 0.0000", "0.0000 0.0000 4.9789"], "supercell_matrix": [[-4, 0, 0], [1, -2, 2], [2, 5, 0]], "nearest_image_Å": 12.4, "means_over_directions_in_r²SCAN": {"optical_permittivity": 4.24, "static_permittivity": 8.23, "mean_longitudinal_optical_phonon_meV": 113}, "masses_of_one_band_and_valley_in_HSE06": {"electron": {"density_of_states": 0.3, "harmonic_mean": 0.3}, "hole": {"density_of_states": 1.6, "harmonic_mean": 0.64}}}, "notes_on_the_results": {"notes_with_values_in_HSE06_unless_they_name_another_method": ["This Ca_Al–Hf_Al(+1) lies 0.04 eV above the lowest that was found at that charge. The level between the two charges' lowest states is at 0.62 eV from the valence band's edge.", "When the lowest Ca_Al–Hf_Al(+1) was given an electron, it relaxed to a state 0.08 eV above the lowest Ca_Al–Hf_Al(0).", "In HSE06 the carrier changes its orbital on the defect between the minima. The curves keep to one orbital, so barriers beyond that change are less sure."]}, "run_times": ["HSE06 relaxation and search for lower electronic states in our DFT code, 4 runs (160 atoms): 18 to 39 s each on one H100.", "HSE06 in our DFT code: both charges' relaxations, the points of both curves, and the searches for lower electronic states (160 atoms): 127 s on one H100.", "HSE06 relaxation of the perfect supercell, and band edges in the primitive cell, in our DFT code (160 atoms): 16 s on one H200.", "HSE06 electron–phonon couplings with the band edges in our DFT code (160 atoms): 78 s on one H100.", "DD-r²SCAN in our DFT code: both charges' relaxations, the points of both curves, and the searches for lower electronic states (160 atoms): 156 s on one H100.", "DD-r²SCAN relaxation of the perfect supercell, and band edges in the primitive cell, in our DFT code (160 atoms): 17 s on one H200.", "HISS in our DFT code: both charges' relaxations, the points of both curves, and the searches for lower electronic states (160 atoms): 230 s on one H100.", "HISS relaxation of the perfect supercell, and band edges in the primitive cell, in our DFT code (160 atoms): 34 s on one H200.", "r²SCAN in our DFT code: both charges' relaxations, the points of both curves, and the searches for lower electronic states (160 atoms): 546 s on 32 vCPUs (Intel Xeon 6975P-C).", "r²SCAN relaxation of the perfect supercell, and band edges in the primitive cell, in our DFT code (160 atoms): 12 s on one H200."]}